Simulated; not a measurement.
{"step": "ZrCpCl* → ZrCl* + (Cp)*", "abbreviations": {"Cp": "cyclopentadienyl, C5H5"}, "face": "ZrSi₂(021)", "about": "Part of a network of reactions for the thermal atomic layer deposition of ZrSi2 on itself. The slab was cut from the crystal at rev-vdW-DF2's lattice (a = 3.698, b = 14.789, c = 3.674 Å), and is 8.9 Å thick, with its lowest 56% of atoms held and Si outermost. In rev-vdW-DF2 it had the lowest surface energy, by only 2.8%, of 36 endings of 9 low-index faces that aren't polar, each in its smallest cell, at chemical potentials midway between those of the film's equilibria with its two neighbouring solids. In rev-vdW-DF2's tests of this slab with Cl, CO and an adatom, a finer k-mesh than the energies' moved an energy of adsorption by up to 0.02 eV (1.3%), a wider cell (where the site was the same) by 0.03 eV (2.3%), and more held layers by 0.10 eV (7.1%), where the percentages are of those energies' mean size. By rev-vdW-DF2's static energies this ending would take up more Si even at the film's Si-poor limit, so a lone fragment here binds to a face that would probably be partly covered.", "method": "Plane-wave PAW DFT in our DFT code. rev-vdW-DF2 made the structures and vibrations, from starts that learned potentials proposed, and r²SCAN+rVV10, optB88-vdW and RPBE are single points on those structures. optB88-vdW is close kin to rev-vdW-DF2, so their agreement shows little, and RPBE has no dispersion, so it binds large fragments too weakly. A star marks what is adsorbed. Each fragment is alone in its cell on a clean face, where a film that grows is crowded and rough. Energies are electronic, with no zero-point energy unless they say so. The slab is Zr18Si36, with its lowest 30 atoms held, in a cell of 0.92 nm² by 27.5 Å, with a dipole correction. Its k-mesh is 2×2 shifted for structures and 3×3 for energies, which are extrapolated from a Gaussian smearing of 0.2 eV. Each energy had a search for lower electronic states. rev-vdW-DF2's also tested for a magnet, and the other methods have spin only where it found one. Wavenumbers are with the slab held still, so by the reduced mass the stretch of a bond to one of its atoms is too low, by up to about half where that atom is much the lighter. Reactants and products are each at their lowest found, and apart, from runs that aren't among those timed here. Atoms count as bonded within 1.22 times the sum of their covalent radii plus 0.1 Å, and hollows of different stacking aren't told apart.", "search": "The learned potential PET-MAD began 32 scans, and refined the lowest, which it also tried at 24 other places. Another learned potential climbed from 32 copies of the lowest tops. DFT tried 2 of the lowest paths, and a lower one may exist. Moves between sites and conformers are taken to be faster than the step. One calculator jumped between all these structures, which is the likely cause of any warning on its trajectory's energy.", "known_errors": ["Against 15 barriers of small molecules on Ru, Rh, Ir and NiAl, derived from measurements (three are those of functionals that match molecular beams, one of them RPBE), the mean absolute error was 0.41 eV (46% of the mean size) in rev-vdW-DF2, 0.50 (55%) in r²SCAN+rVV10, 0.35 (39%) in optB88-vdW and 0.16 (18%) in RPBE. On average rev-vdW-DF2 put the 7 from the gas 0.56 eV (77%) too low, the 5 splittings on the surface 0.29 eV (31%) too low and the 3 recombinations 0.28 eV (22%) too high. In rev-vdW-DF2, 29 differences between them of over 0.2 eV (0.87 on average) were 58% off, and 86% had the right sign. So rev-vdW-DF2 missed our pass mark (0.2 eV and 25%, with differences under 50% off and 85% right in sign). RPBE met it. Trends between faces are barely tested. No measured case had a halogen, a precursor or a large ligand, or was on Mo or a silicide.", "In all 26 whole reactions that were checked against tabulated enthalpies (of metal halides, carbonyls and RuO₄), all four methods put the way from the gaseous precursor to the film too far uphill, by a mean 1.6 to 1.9 eV a molecule (47% to 57% of the mean size). Their spread doesn't show this error, and how it's shared among the steps is unknown.", "A random 162 steps were searched again on PET-MAD alone, about three times as hard and from another seed. In rev-vdW-DF2 its top was over 0.1 eV lower (about 14% of a typical barrier) in 24, and that much higher in 11. Only 10 of the lower ones were converged saddles that lead to the products, and those were at most 0.5 eV lower.", "As a test of the program alone, VASP made r²SCAN+rVV10 single points on the same structures for 1099 steps of smaller fragments without spin. Its barriers differed from our DFT code's by a mean 0.004 eV (0.6% of their mean size), and by at most 0.03."], "outcome": "The top is a saddle that was converged on DFT's forces, with a negative curvature along its mode. DFT relaxations from its two sides gave the structures before and after it. Those could stop at 0.05 eV/Å, so either may be a shelf and no true minimum. It's the highest point of a path of several stages, not all of which DFT followed.", "top_above_the_reactants_eV": {"rev-vdW-DF2": 1.75, "r²SCAN+rVV10": 1.87, "optB88-vdW": 1.71, "RPBE": 1.67, "range": "0.20 eV, 11% of their mean size (0.16 eV without RPBE)"}, "reaction_energy_eV": {"rev-vdW-DF2": 1.06, "r²SCAN+rVV10": 1.1, "optB88-vdW": 1.05, "RPBE": 1.04, "range": "0.06 eV, 6% of their mean size (0.05 eV without RPBE)", "signs": "agree"}, "rates": {"about": "By transition-state theory, at kT/h over the highest in free energy of the top and the two sides, with no tunnelling, diffusion or count of equivalent paths. Where two fragments meet, a constant is per site, and is to be multiplied by both coverages. The adsorbate's atoms vibrate harmonically on a rigid slab, with imaginary modes and those under 50 cm⁻¹ raised to that, which understates the entropy of what is loosely bound.", "°C": [200, 300, 400], "forward": {"rev-vdW-DF2_zero_point_change_to_the_top_eV": -0.09, "rev-vdW-DF2_prefactor_over_the_top_at_300_°C_per_s": "3.1e+13", "log10_rate_constant_per_s": {"rev-vdW-DF2": [-4.3, -1.1, 1.1], "r²SCAN+rVV10": [-5.6, -2.2, 0.2], "optB88-vdW": [-3.9, -0.8, 1.4], "RPBE": [-3.5, -0.4, 1.7], "range": [2.1, 1.8, 1.5], "range_without_RPBE": [1.7, 1.4, 1.2]}}, "backward": {"rev-vdW-DF2_zero_point_change_to_the_top_eV": -0.05, "rev-vdW-DF2_prefactor_over_the_top_at_300_°C_per_s": "1.0e+13", "log10_rate_constant_per_s": {"rev-vdW-DF2": [6.1, 7.4, 8.2], "r²SCAN+rVV10": [5.2, 6.6, 7.6], "optB88-vdW": [6.4, 7.6, 8.5], "RPBE": [6.7, 7.8, 8.6], "range": [1.5, 1.2, 1.0], "range_without_RPBE": [1.2, 1.0, 0.9]}}}, "in_rev-vdW-DF2": {"apart": {"ZrCpCl*": "Zr to 3 Si and 3 Zr; Cl to 1 Zr", "ZrCl*": "Zr to 4 Si and 2 Zr", "(Cp)*": "C to 1 Si; C to 1 Zr"}, "along_the_path": {"before": {"eV_against_the_top_on_the_structures_mesh": -1.69, "parting_Zr1–C6_Å": 2.49, "bonded": "Zr to 3 Si and 3 Zr; Cl to 1 Zr"}, "top": {"eV_against_the_top_on_the_structures_mesh": 0.0, "parting_Zr1–C6_Å": 2.59, "bonded": "Zr to 3 Si and 3 Zr; C to 1 Si"}, "after": {"eV_against_the_top_on_the_structures_mesh": -0.12, "parting_Zr1–C6_Å": 3.15, "bonded": "Zr to 4 Si and 2 Zr; C to 1 Si"}}, "at_the_top": {"bonds_to_the_slab_Å": {"Zr1–Si(s)": [2.61, 2.64, 2.91], "Zr1–Zr(s)": [3.27, 3.28, 3.72], "C2–Si(s)": [2.35]}, "own_bonds_Å": {"C2–C4": 1.44, "Zr1–C6": 2.59, "C4–C6": 1.41, "C6–C8": 1.45, "C2–C10": 1.44, "C8–C10": 1.39, "Zr1–Cl12": 2.41}, "bader_charge_e": 0.48, "bader_charges_e": {"Zr1": 1.52, "C2": -0.22, "C4": -0.06, "C6": -0.22, "C8": -0.1, "C10": -0.04, "Cl12": -0.65}, "work_function_eV": {"clean": 4.95, "with_it": 4.78}, "d_band_centre_of_the_bonded_atoms_when_clean_eV": 1.3, "largest_move_of_a_slab_atom_Å": 0.18, "wavenumbers_cm-1": "57i 36 51 58 73 106 121 140 157 164 184 334 562 578 680 717 747 794 811 843 857 970 995 1034 1046 1097 1227 1309 1335 1388 1420 3043 3057 3097 3128 3140", "structure_Å": "Zr1 0.00 0.00 0.93; C2 4.13 -0.66 2.21; H3 5.14 -0.97 2.48; C4 2.99 -1.53 2.32; H5 3.03 -2.62 2.33; C6 1.85 -0.75 2.58; H7 0.93 -1.16 3.02; C8 2.28 0.63 2.66; H9 1.65 1.48 2.94; C10 3.65 0.68 2.42; H11 4.27 1.58 2.42; Cl12 -1.37 0.38 2.88; Si(s) 0.18 -0.16 -1.97; Zr(s) 2.48 -1.69 -1.25; Zr(s) -2.49 -0.63 -1.11; Zr(s) -0.34 2.50 -1.14; Si(s) -0.22 -2.25 -0.39; Si(s) 1.98 1.01 -0.48; Si(s) 4.95 -1.13 0.06"}}, "run_times": ["a search for a fragment's poses with the learned potential PET-MAD (66 atoms): 769 s on 16 vCPUs (Intel Xeon).", "a search for a step's saddles with the learned potential PET-MAD (66 atoms): 1,882 s on 16 vCPUs (Intel Xeon).", "rev-vdW-DF2 search for a saddle and its ends in our DFT code, with the learned potential PET-MAD choosing the steps (66 atoms): 4,506 s on 16 vCPUs (Intel Xeon).", "rev-vdW-DF2 relaxation of a slab in our DFT code (54 atoms): 18 s on 16 vCPUs (AMD EPYC).", "rev-vdW-DF2 single point on a slab in our DFT code, with a search for lower electronic states, 3 runs (54 to 66 atoms): 10 to 330 s each on 16 vCPUs (AMD EPYC, Intel Xeon).", "r²SCAN+rVV10 single point on a slab in our DFT code, with a search for lower electronic states, 2 runs (54 to 66 atoms): 79 to 227 s each on 16 vCPUs (AMD EPYC, Intel Xeon).", "optB88-vdW single point on a slab in our DFT code, with a search for lower electronic states, 2 runs (54 to 66 atoms): 23 to 75 s each on 16 vCPUs (AMD EPYC, Intel Xeon).", "RPBE single point on a slab in our DFT code, with a search for lower electronic states, 2 runs (54 to 66 atoms): 42 to 65 s each on 16 vCPUs (Intel Xeon).", "searches for saddles and their ends with a learned potential, and not DFT (66 atoms): 34 s on one shared H100.", "rev-vdW-DF2 force constants of an adsorbate by finite differences in our DFT code, 2 runs (66 atoms): 580 to 621 s each on 16 vCPUs (AMD EPYC, Intel Xeon)."]}